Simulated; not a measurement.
{"formula": "Cu2PdGeS4", "space_group": "I-42m", "property": "electric field gradients and quadrupole couplings", "method": {"name": "r²SCAN", "program": "dft", "known_error": "In our tests on 74 crystals, 83 quadrupole couplings of various elements lay typically 10% from the measured ones, and within 25% four times in five, though small ones can be far off."}, "notes": ["The gradients are for atoms at rest. Vzz is the tensor's principal value of largest size. A coupling is the size of eQVzz/h, for the isotope's tabulated quadrupole moment Q (Stone, IAEA, INDC(NDS)-0833, 2021)."], "caution": "Some of these results are doubtful; see the notes after them.", "structure": {"cell": {"a": 5.467, "c": 9.937}, "sites": [["Cu", "4d", 0, 0.5, 0.25], ["Pd", "2a", 0, 0, 0], ["Ge", "2b", 0, 0, 0.5], ["S", "8i", 0.2388, 0.2388, 0.3725]], "relaxed_in": "r²SCAN", "starting_structure": "a calculated one from the Alexandria database"}, "values": {"sites": {"Cu": {"Vzz_1e21_V_per_m2": -0.51, "asymmetry": 0.0, "Vzz_axis": "along c", "isotope": "63Cu", "quadrupole_coupling_size_MHz": 2.72, "highest_NQR_line_MHz": 1.36}, "Pd": {"Vzz_1e21_V_per_m2": null}, "Ge": {"Vzz_1e21_V_per_m2": -0.68, "asymmetry": 0.0, "isotope": "73Ge", "quadrupole_coupling_size_MHz": 3.21, "highest_NQR_line_MHz": 0.535}, "S": {"Vzz_1e21_V_per_m2": 10.4, "asymmetry": 0.41, "isotope": "33S", "quadrupole_coupling_size_MHz": 17.5, "highest_NQR_line_MHz": 8.97}}}, "ground_state": {"method": "r²SCAN", "program": "dft", "energy_above_hull_meV_per_atom": 102, "magnetic_order": "none"}, "notes_on_the_results": {"notes": ["In 10²¹ V/m², Vzz comes out as −3.26 (asymmetry 0.00) at Pd. That isn't given as a value, since it's what is left of large parts that cancel, on which our codes have disagreed.", "By Löwdin's projections, Cu's d orbitals hold 9.70 electrons, and dxy + dx²−y² − (dxz + dyz)/2 − dz² is −0.03, with z along the axis of Vzz. These counts move charge from anions to cations, so they compare only between sites with like neighbours, and to about 0.03 electron. A positive imbalance makes Vzz more positive, but uneven p orbitals, which aren't counted, often outweigh it.", "At Ge and S, a coarser mesh of k-points may change the gradient by up to a quarter, or by 0.04 × 10²¹ V/m² where it is small."]}, "run_times": {"this_property": ["r²SCAN single point with electric field gradients (8 atoms, 15×15×15 k-mesh): 29 s on 16 vCPUs (Intel Xeon).", "r²SCAN single point with electric field gradients (8 atoms, 1,600 k-points): 53 s on 4 vCPUs (Intel Xeon).", "r²SCAN single point (8 atoms, 600 k-points): 45 s on 4 vCPUs (Intel Xeon).", "Together these used 14 vCPU-minutes."]}}